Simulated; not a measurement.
{"formula": "Ba3Mn2Ge4O14", "space_group": "C2", "property": "orbital make-up of the electronic states", "method": {"name": "r²SCAN+U (U = 1.7 eV on Mn), with Löwdin's projections of the states", "program": "our DFT code", "known_error": "In our tests on eleven compounds of Cr to Ni, VASP's U, which acts on other orbitals than our DFT code's, gave the d states 1 to 9 points more of the valence edge, in one made the lowest empty state another band's, and moved the d states' centre up by up to 0.4 eV and the anion's p down by up to 0.6 in the five where those were compared, while another choice of orbitals often changes a share by 10 to 60% of itself."}, "notes": ["Our DFT code projects the states on free atoms' orbitals, made orthogonal by Löwdin's method, and our own script averages over energy, so counts and shares are approximate.", "A shell's centre is the mean energy of the middle 80% of its filled states, over all its element's atoms, and its marks are the means around their 10% and 90% points. Its count includes its share of the bonds, so a formally empty shell has one too.", "What a shell has below the lowest energy that is counted, as in the 2s bands of N, O and F, is left out, so its count can be short.", "Energies are from the valence-band top, and states are counted down to −12 eV, or −17 for Ba 5p and Ge 4s. A shell may have gaps between its marks, so its centre is a mean and needn't be a level. Weight in a distant band can pull a mark far out, and the centre too.", "The U lowers the filled states of the shell that it acts on and raises the empty ones, so these figures depend on its size.", "The shares of the highest filled and the lowest empty state are means over any states that are degenerate with them. Those within 0.3 eV can differ, since a flatter band nearby can outweigh that state.", "The rest of the states lies in shells that aren't named, such as most elements' outer s, or in no orbital, as between the atoms. Most metals' empty p shells aren't projected on, so their neighbours' counts and shares take in part of that weight.", "The empty d shell of Ba is projected on for the shares, and not for the counts.", "The d shell of Ba is wide enough to take in part of the neighbours' states, so its weight in the filled states can be too high.", "These states are calculated without spin–orbit coupling, which would split Ba 5p.", "The remaining notes are on the crystal's structure and ground state.", "In our tests on oxides, the gap in r²SCAN with a U missed measured ones by 0.5 eV on average, and was about as often too wide as too narrow.", "r²SCAN+U can choose the wrong magnetic order, or give one to a crystal that really has none."], "caution": "The crystal's structure or ground state is in some doubt; see the notes after the results.", "values": {"filled_shells": {"Ba 5p": {"electrons_per_atom": 5.9, "centre_eV": -11.17, "lower_mark_eV": -11.3, "upper_mark_eV": -9.9}, "Mn 3d": {"electrons_per_atom": 4.9, "centre_eV": -3.26, "lower_mark_eV": -5.2, "upper_mark_eV": -0.7}, "Ge 4s": {"electrons_per_atom": 0.5, "centre_eV": -8.14, "lower_mark_eV": -9.5, "upper_mark_eV": -5.7}, "Ge 4p": {"electrons_per_atom": 1.0, "centre_eV": -5.08, "lower_mark_eV": -7.4, "upper_mark_eV": -3.0}, "O 2p": {"electrons_per_atom": 5.1, "centre_eV": -3.27, "lower_mark_eV": -6.4, "upper_mark_eV": -1.5}}, "shares_within_0.3_eV_of_the_valence_band_top_percent": {"O 2p": 57, "Mn 3d": 36, "Ba 5d": 1, "Ge 4p": 1, "the rest": 4}, "shares_within_0.3_eV_of_the_conduction_band_bottom_percent": {"Mn 3d": 52, "O 2p": 34, "Ba 5d": 2, "Ge 4s": 1, "Ge 4p": 1, "the rest": 10}, "shares_of_the_highest_filled_state_percent": {"O 2p": 51, "Mn 3d": 43, "Ge 4p": 1, "Ba 5d": 1, "the rest": 4}, "shares_of_the_lowest_empty_state_percent": {"Mn 3d": 52, "O 2p": 31, "Ge 4s": 3, "Ba 5d": 2, "Ge 4p": 1, "the rest": 11}, "other_spins_edge_below_the_valence_band_top_eV": 0.85, "other_spins_edge_above_the_conduction_band_bottom_eV": 1.15, "top_and_bottom_have_opposite_spins": false}, "structure": {"cell": {"a": 15.162, "b": 8.155, "c": 5.404, "beta": 93.54}, "sites": [["Ba", "2a", 0, 0, 0], ["Ba", "4c", 0.2044, 0.6716, 0.9851], ["Mn", "2a", 0, 0.4705, 0], ["Mn", "2b", 0, 0.6573, 0.5], ["Ge", "4c", 0.1267, 0.349, 0.4575], ["Ge", "4c", 0.1667, 0.9653, 0.5107], ["O", "4c", 0.0566, 0.6354, 0.2015], ["O", "4c", 0.059, 0.2946, 0.2004], ["O", "4c", 0.088, 0.8471, 0.6449], ["O", "4c", 0.0942, 0.4916, 0.6705], ["O", "4c", 0.1557, 0.1685, 0.6333], ["O", "4c", 0.1747, 0.9644, 0.1961], ["O", "4c", 0.2294, 0.4084, 0.3301]], "relaxed_in": "r²SCAN+U (U = 1.7 eV on Mn)", "starting_structure": "a guess, made by putting other elements into another crystal's structure, and relaxing or resizing it with learned potentials"}, "ground_state": {"method": "r²SCAN+U", "program": "our DFT code", "energy_above_hull_meV_per_atom": 0, "magnetic_order": "ferromagnetic", "kind_of_order_is_decided_in_this_method": false}, "notes_on_the_results": {"notes": ["The highest energy at which Ba 5p holds most of the states is −10.93 eV, and the next band begins 1.45 eV above that.", "The remaining notes are on the crystal's structure and ground state.", "The magnetic order is undecided, since the lowest states are too close to rank with confidence.", "The gap depends on the order: in r²SCAN+U and on the same k-points, another state, with opposed spins and no net moment, has a gap that is 0.13 eV wider.", "The electrons with a U may settle in several states, and this is the lowest that a search found in this cell."]}, "run_times": {"this_property": ["Our DFT code, r²SCAN+U single point with density of states, 2 runs (23 atoms, 80 k-points, 704-point k-mesh for the density of states, spin-polarised): 4.4 to 5.5 min each on 16 vCPUs (AMD EPYC).", "Of these, the runs added for the analysis of the shells (methods run: r²SCAN+U) used 70 vCPU-minutes.", "Of these, the runs added for the analysis of the band edges (methods run: r²SCAN+U) used 89 vCPU-minutes.", "A calculation may also rest on runs that weren't added for it."]}}